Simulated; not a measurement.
{"formula": "Rb4Ge(P2S6)2", "space_group": "C2/c", "property": "relaxed structure and ground state", "method": {"name": "r²SCAN+D3", "program": "dft", "in_general": "The crystal is relaxed with density functional theory in a plane-wave PAW code, using r²SCAN+D3, with spin. That is r²SCAN, a meta-GGA functional, with the D3(BJ) correction for dispersion forces. DFT starts from a learned potential's guess (PET-MAD or PET-OMat) where that lies near the starting structure, and from the starting structure too where the guess goes far. A few collinear magnetic orders are tried wherever a moment survives, and the relaxation keeps the starting symmetry unless such an order lowers it. All this is at 0 K, for perfectly ordered crystals, without zero-point energy, spin–orbit coupling or a Hubbard U. D3 adds an attraction between pairs of atoms, whose strength goes by their elements and their numbers of neighbours. It is used with Becke–Johnson damping and without its three-body term. D4 has one, but its pair terms differ too, since they depend on charges and have other fitted numbers. In the binding between layers, chains or molecules, that difference outweighed the triples in about half of 38 crystals that we compared. For some elements the pairs' strength can change abruptly with the number of neighbours, which put steps of up to 75 meV per atom in the energies of their measured crystals as we scaled the cells. Such steps turned up with Cr, Mn, Fe, Co, Ni, Ge, Mo, Tc, Ru, Pd, In, Sn, W, Re, Tl and Pb, though seldom with some of them."}, "notes": ["The dispersion term of r²SCAN+D3 can change abruptly with an atom's number of neighbours. As we scaled measured crystals' cells, this put steps of up to 5 meV per atom in the energies of some with Ge. We didn't check this crystal or its elements' references for such a step. One could make its cell and energy wrong."], "structure": {"cell": {"a": 12.192, "b": 8.001, "c": 23.54, "beta": 100.24}, "sites": [["Rb", "8f", 0.0916, 0.0756, 0.1874], ["Rb", "8f", 0.1873, 0.4785, 0.5478], ["Ge", "4e", 0, 0.5271, 0.25], ["P", "8f", 0.0916, 0.296, 0.8725], ["P", "8f", 0.1481, 0.4359, 0.3842], ["S", "8f", 0.0441, 0.3005, 0.4201], ["S", "8f", 0.0687, 0.341, 0.681], ["S", "8f", 0.0706, 0.2142, 0.9482], ["S", "8f", 0.1422, 0.3691, 0.2936], ["S", "8f", 0.1846, 0.1661, 0.8268], ["S", "8f", 0.1942, 0.0629, 0.5781]], "relaxed_in": "r²SCAN+D3", "starting_structure": "a measured one from the Crystallography Open Database", "before_relaxation": {"space_group": "C2/c", "cell": {"a": 12.322, "b": 8.046, "c": 23.574, "beta": 100.62}, "sites": [["Rb", "8f", 0.0935, 0.0725, 0.1861], ["Rb", "8f", 0.1882, 0.4802, 0.5482], ["Ge", "4e", 0, 0.5259, 0.25], ["P", "8f", 0.0905, 0.2996, 0.8719], ["P", "8f", 0.146, 0.4361, 0.3837], ["S", "8f", 0.0431, 0.303, 0.4194], ["S", "8f", 0.0674, 0.343, 0.6817], ["S", "8f", 0.0683, 0.2154, 0.9465], ["S", "8f", 0.1393, 0.3682, 0.2941], ["S", "8f", 0.1826, 0.1726, 0.8266], ["S", "8f", 0.1983, 0.0642, 0.5784]]}}, "values": {"volume_Å3_per_atom": 26.9, "density_g_per_cm3": 2.71, "formation_energy_eV_per_atom": -0.816, "band_gap_eV": 2.47, "least_direct_gap_eV": 2.5, "magnetic_order": "none"}, "measured": ["Measured at an unlisted temperature: a = 12.322 Å, b = 8.046 Å, c = 23.574 Å and β = 100.62° (Morris et al., Journal of the American Chemical Society, 2012; COD 4119039). The relaxed volume is 1.6% smaller. In the measured cell, the relaxed fractional coordinates put every atom within 0.06 Å of its measured place."], "notes_on_the_results": {"notes": ["Relaxed Rb₄Ge(P₂S₆)₂: space group C2/c, 42 atoms in the primitive cell, 26.90 Å³ per atom, 2.71 g/cm³", "Neighbours: Rb1 has 9 S at 3.25 to 3.85 Å [1 more S at 4.15 Å]. Rb2 has 10 S at 3.40 to 3.92 Å. Ge has 4 S (2 at 2.22 and 2 at 2.24 Å) [GeS₄ tetrahedron, angles 104 to 123°]. P1 and P2 have 3 S at 1.96 to 2.19 Å and 1 P at 2.25 Å. S1 and S5 have 1 P at 1.97 to 1.99 Å and 4 Rb at 3.30 to 3.92 Å. S2 has 1 P at 2.16 Å, 1 Ge at 2.22 Å (P–S–Ge 95°) and 2 Rb at 3.35 and 3.84 Å. S3 and S6 have 1 P at 1.96 to 1.97 Å and 3 Rb at 3.25 to 3.80 Å. S4 has 1 P at 2.19 Å, 1 Ge at 2.24 Å (P–S–Ge 101°) and 3 Rb (1 at 3.41, 1 at 3.60 and 1 at 3.78 Å). The shortest Rb–P distance is 3.81 Å.", "Formation energy: −0.816 eV per atom, from bcc Rb (space group Im-3m), Ge (space group Fd-3m), black P (space group Cmce; measured enthalpies usually start from red P or else from white P, which lies higher) and orthorhombic S₈ (space group Fddd).", "Magnetism: no moments survive from a start with parallel spins.", "Band gap (r²SCAN+D3): 2.47 eV, indirect, from a point near k = (0.44, 0, −0.5) to a point near k = (0, 0.2, 0). At their nearest, the two edges' k-points lie 0.29 Å⁻¹ apart. The least direct gap is 2.50 eV, at Γ. Here k is in the reciprocal axes of the conventional cell."]}, "run_times": {"this_calculation": ["The learned potential PET-MAD, first guess at the structure, which DFT may not use (42 atoms): 11 s on 4 vCPUs (Intel Xeon).", "r²SCAN+D3 single point, 2 runs (42 atoms): 10 s (9 k-points, spin-polarised) and 24 s (36 k-points) on 16 vCPUs (AMD EPYC).", "r²SCAN+D3 relaxation (42 atoms, 9 k-points, 8 steps): 29 s on 16 vCPUs (Intel Xeon).", "r²SCAN+D3 single point with band energies, 3 runs (42 atoms, 12 k-points): from 14 s (bands at 15 k-points) to 37 s (bands at 26 k-points) on 16 vCPUs (AMD EPYC), summing to 75 s.", "s-dftd3, D3 dispersion energies at several volumes (42 atoms): 1 s on 4 vCPUs (Intel Xeon).", "Together these used 38 vCPU-minutes."]}}